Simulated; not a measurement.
{"formula": "InO(OH)", "space_group": "Pmn2_1", "property": "Seebeck coefficient against doping and temperature", "of": {"carriers": "electrons"}, "method": {"name": "Boltzmann equation at a constant relaxation time, on HSE06's bands with spin–orbit coupling, as our own script fitted them to its levels and r²SCAN's", "program": "The DFT code and BoltzTraP2 26.3.1", "known_error": "In our only tests with gaps over 1 eV in r²SCAN, on three oxides and TiCoSb, whose gaps reach 2.2 eV, it fell short of all 14 measured coefficients, typically by a third."}, "notes": ["BoltzTraP2 interpolated the bands from 294 k-points that symmetry leaves distinct, and misses further points near the edges by about 1 meV.", "Each mass is that of one parabolic band with as many electrons and the same conductivity or Seebeck coefficient.", "The values without an axis are for grains of all orientations side by side.", "While one sign of carrier conducts, the coefficient depends on how the relaxation time changes with energy, and not on its length. The second set of values has scattering in proportion to the density of states, which in doped crystals missed measurements by more, nearly always falling short, and sometimes had the wrong sign.", "The highest power factor is sought among the dopings of 10¹⁷ to 10²¹ per cm³ that give the coefficient the carriers' own sign, and leave the Fermi level within 0.5 eV of the gap.", "Doping only moves the Fermi level in the static crystal's bands, which is crude at 10²¹ per cm³. Phonon drag and polarons are left out, and whether the crystal can be so doped or so heated isn't calculated.", "The remaining notes are on the crystal's structure and ground state.", "The gap in r²SCAN is typically 20 to 30% too narrow, by our tests."], "caution": "Some of these results are doubtful; see the notes after them.", "values": {"net_doping_per_cm3": [1e+18, 1e+19, 1e+20, 1e+21], "seebeck_coefficient_microvolt_per_K": {"300 K": [-329, -148, -40, null], "600 K": [-418, -227, -77, null], "900 K": [-472, -278, -110, null]}, "seebeck_coefficient_with_scattering_by_density_of_states_microvolt_per_K": {"300 K": [-280, -110, -23, null], "600 K": [-370, -182, -48, null], "900 K": [-422, -229, -72, null]}, "seebeck_coefficient_by_axis_microvolt_per_K": {"a": {"300 K": [-329, -148, -40, null], "600 K": [-419, -227, -78, null], "900 K": [-473, -278, -111, null]}, "b": {"300 K": [-328, -147, -39, null], "600 K": [-418, -226, -76, null], "900 K": [-471, -276, -109, null]}, "c": {"300 K": [-329, -148, -40, null], "600 K": [-419, -227, -78, null], "900 K": [-472, -278, -110, null]}}, "conductivity_over_relaxation_time_1e18_per_ohm_m_s": {"300 K": [0.1, 0.99, 9.1, null], "600 K": [0.097, 0.96, 9.0, null], "900 K": [0.095, 0.94, 8.9, null]}, "conductivity_over_relaxation_time_by_axis_1e18_per_ohm_m_s": {"a": {"300 K": [0.1, 1.0, 9.5, null], "600 K": [0.1, 1.0, 9.4, null], "900 K": [0.098, 0.97, 9.2, null]}, "b": {"300 K": [0.095, 0.93, 8.5, null], "600 K": [0.092, 0.91, 8.4, null], "900 K": [0.089, 0.88, 8.2, null]}, "c": {"300 K": [0.1, 1.0, 9.4, null], "600 K": [0.1, 0.99, 9.3, null], "900 K": [0.097, 0.96, 9.1, null]}}, "fermi_level_above_the_conduction_band_bottom_eV": {"300 K": [-0.03, 0.05, 0.27, null], "600 K": [-0.12, 0.01, 0.26, null], "900 K": [-0.23, -0.04, 0.24, null]}, "conductivity_mass_in_electron_masses": {"300 K": [0.28, 0.28, 0.31, null], "600 K": [0.29, 0.29, 0.31, null], "900 K": [0.3, 0.3, 0.32, null]}, "seebeck_mass_in_electron_masses": {"300 K": [0.28, 0.28, 0.29, null], "600 K": [0.28, 0.28, 0.29, null], "900 K": [0.28, 0.28, 0.29, null]}, "highest_power_factor_over_relaxation_time_1e10_W_per_m_K2_s": {"300 K": 2.2, "600 K": 6.1, "900 K": 11}, "doping_at_that_power_factor_per_cm3": {"300 K": 1e+19, "600 K": 4e+19, "900 K": 7e+19}, "seebeck_coefficient_at_that_power_factor_microvolt_per_K": {"300 K": -130, "600 K": -132, "900 K": -133}, "gap_of_these_bands_eV": 3.53}, "structure": {"cell": {"a": 3.294, "b": 4.604, "c": 5.294}, "sites": [["In", "2a", 0, 0.2261, 0], ["O", "2a", 0, 0.0217, 0.3614], ["O", "2a", 0, 0.4842, 0.6377], ["H", "2a", 0, 0.3065, 0.5227]], "relaxed_in": "r²SCAN", "starting_structure": "a measured one from the Crystallography Open Database"}, "ground_state": {"method": "r²SCAN", "program": "dft", "energy_above_hull_meV_per_atom": 0, "magnetic_order": "none"}, "notes_on_the_results": {"notes": ["The bands are r²SCAN's, corrected by a fit to HSE06's own levels at 71 k-points. Near the edges the fit misses a point that is left out of it by about 4 meV, on average.", "The bands have a gap of 3.53 eV, against a gap of 2.55 eV in r²SCAN with spin–orbit coupling.", "Within 0.3 eV of their bottom, the conduction bands have minima at Γ (one valley).", "A null Seebeck coefficient at one doping is where the Fermi level would lie over 0.5 eV beyond the gap, which wasn't calculated."]}, "run_times": {"this_property": ["r²SCAN+SOC single point with band energies, 3 runs (8 atoms, 120 k-points): from 7 s (bands at 96 k-points) to 9 s (bands at 171 k-points) on 16 vCPUs, summing to 23 s.", "r²SCAN+SOC single point with band energies, 2 runs (8 atoms, 120 k-points): 14 s (bands at 25 k-points) and 16 s (bands at 23 k-points) on 4 vCPUs (Intel Xeon).", "Gaussian-process model of a hybrid's correction to the bands, 3 runs: 4 to 6 s each on 4 vCPUs (Intel Xeon), summing to 14 s.", "HSE06+SOC single point with band energies, 2 runs (8 atoms, 64 k-points, light settings): 25 s (bands at 20 k-points) and 47 s (bands at 28 k-points) on 16 vCPUs.", "BoltzTraP2, band interpolation and Boltzmann transport (8 atoms, 12 bands, 294 irreducible k-points): 10 s on 4 vCPUs (Intel Xeon).", "BoltzTraP2, band interpolation and search for valleys (8 atoms, 12 bands, 294 irreducible k-points): 5 s on 4 vCPUs (Intel Xeon).", "Together these used 29 vCPU-minutes."]}}